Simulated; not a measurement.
{"formula": "Ca3TeO6", "space_group": "P2_1/c", "property": "point defect", "of": {"defect": "interstitial O"}, "method": {"name": "r²SCAN supercell at one k-point, searched from several starting structures in PBEsol, relaxed in VASP, given its energies by single points in our DFT code, corrected for its size, and set against HSE06's band edges", "program": "VASP 6.6.1 for the supercells' structures, with our DFT code for their energies, our DFT code for the band edges and the permittivity, and pydefect 0.10.1 for the correction", "known_error": "This sort of defect wasn't checked systematically, but donors' levels deeper than 0.1 eV were 0.4 eV from measured ones on average, and anion vacancies' 0.6 eV; formation energies were 0.5 eV off for Schottky and Frenkel pairs, nearly all in halides, and a like calculation of neutral oxygen vacancies was 0.8 eV off. All those tests but the oxygen vacancies' had VASP's energies for the supercells, and not our DFT code's. The cells weren't relaxed again in our DFT code, which would usually change the energies only slightly."}, "notes": ["Charges from +2 to −2 were calculated, in a supercell of 80 atoms whose images lie 11.1 Å apart. There, at one mean-value k-point, away from Γ, VASP relaxed 16 defect structures with PBEsol, and then, with r²SCAN, the best at each charge that the defect held. A relaxation stops, often at its first step in the second functional, once it is predicted to gain under 4 meV more in the first or 8 meV in the second, and that gain is counted. One that runs out of steps may have up to 50 meV left. The size correction (after Kumagai and Oba) uses a static permittivity of 11.5 to 17.8 by axis.", "The remaining notes are on the crystal's structure and ground state.", "The gap in r²SCAN is typically 20 to 30% too narrow, by our tests."], "caution": "Some of these results are doubtful; see the notes after them.", "values": {"host_band_gap_eV": 5.45, "stable_charges": [2, 1, 0, -2], "transition_levels": [{"charges": "+2/+1", "above_valence_band_eV": 0.39, "below_conduction_band_eV": 5.06}, {"charges": "+1/0", "above_valence_band_eV": 1.03, "below_conduction_band_eV": 4.42}, {"charges": "0/-2", "above_valence_band_eV": 3.51, "below_conduction_band_eV": 1.94}], "formation_energy_with_fermi_level_at_valence_band_top_eV": {"+2": 0.92, "+1": 1.31, "0": 2.34, "-2": 9.36}, "formation_energy_with_fermi_level_in_mid_gap_eV": 2.34, "growth_for_these_energies": {"favours_the_defect": "most", "chemical_potentials_from_elements_at_0_K_eV": {"O": -1.1}, "in_equilibrium_with": ["O₂ gas at 1000 K and 1 bar"]}, "opposite_growth": {"chemical_potentials_from_elements_at_0_K_eV": {"O": -2.29}, "in_equilibrium_with": ["elemental Te", "solid CaO from the Materials Project"], "adds_to_formation_energy_eV": 1.19}, "unpaired_electrons": {"+2": 0, "+1": 1, "0": 0, "-2": 0}}, "structure": {"cell": {"a": 5.566, "b": 5.812, "c": 9.742, "beta": 124.55}, "sites": [["Ca", "2a", 0, 0, 0], ["Ca", "4e", 0.2288, 0.0549, 0.745], ["Te", "2d", 0.5, 0, 0.5], ["O", "4e", 0.1689, 0.1784, 0.4505], ["O", "4e", 0.26, 0.7258, 0.43], ["O", "4e", 0.3885, 0.0542, 0.2752]], "relaxed_in": "r²SCAN", "starting_structure": "a calculated one from the Materials Project"}, "ground_state": {"method": "r²SCAN", "program": "our DFT code", "energy_above_hull_meV_per_atom": 0, "magnetic_order": "none"}, "notes_on_the_results": {"notes": ["Aligned by the mean electrostatic potential, HSE06's valence-band top lies 0.82 eV below r²SCAN's, and its conduction-band bottom 0.32 eV above r²SCAN's, whose gap is 4.31 eV with the supercell's settings. These values leave out spin–orbit coupling, which hardly changes the ground state's gap. Unless it is said below, a deep level stays put while those edges move, so its depth changes by that edge's shift.", "The formation energies and levels are from single points in our DFT code with r²SCAN, at the same k-point, on the structures that VASP relaxed: the perfect cell's and the defect's at charges of +2, +1, 0, −1 and −2, and also as the trapped hole distorts it. The elements' energies are our DFT code's too, as the chemical potentials are. The structures, the spins, the orbitals that decide which states count and the relaxation that follows a capture are VASP's. So are r²SCAN's own gap and band edges above, and the energy by which the perfect crystal traps a carrier, which therefore compares only roughly with the energies here.", "The level (0/−2) takes more than one electron at once (negative U), and there the charge −1 lies 0.19 eV higher with its hole self-trapped (and its self-interaction taken out).", "At a charge of −2, it has 1 Te at 2.04 Å, 3 Ca at 2.20 to 2.28 Å and 2 O at 2.36 to 2.39 Å, and one O atom has moved 1.2 Å away from it. At a charge of 0, it has 1 O at 1.49 Å. At a charge of +1, with one unpaired electron and 66% of the atoms' spin on three O, it has 1 O at 1.43 Å. At a charge of +2, it has 2 O at 1.46 to 1.50 Å.", "From its element at 0 K, whatever else that would form, it costs 1.10 eV less.", "The following capture's numbers are only for information, and aren't settled, since one of its two states is never stable. At a charge of −1 the defect can capture an electron from the conduction-band bottom, which frees 2.13 eV. The atoms then move, by 2.5 amu^½ Å in mass-weighted distance, and give 1.37 eV to phonons, so the emission peaks at 0.77 eV. Of that relaxation, 0.37 eV is the correction for the cell's size, mostly for the ions' polarisation beyond it. The motion and its forces are only those within the cell. By the forces that set off that motion, the phonons' mean energy is 70 meV, and so the Huang–Rhys factor is 20. That makes the band 0.73 eV wide at half its height in the cold, and 0.78 eV at 300 K. The two states' parabolas cross 0.11 eV up, which is the classical barrier to capture without light. Any error in HSE06's gap passes into these energies. This capture is at the level (−1/−2), 3.32 eV above the valence-band top and 2.13 eV below the conduction-band bottom. That isn't among the levels above, since the state at a charge of −1 misses being stable by 0.19 eV where it comes nearest. In that state the hole traps itself. It is shared by two O, which close from 2.36 to 2.10 Å and hold 44% and 38% of its orbital.", "With the Fermi level at the valence-band top, the formation energy is 6.04 eV at a charge of −1. By these runs that charge is never stable.", "O₂ is taken as no richer than at 1000 K and 1 bar, and all else is at 0 K. With the Fermi level less than 0.77 eV below the conduction-band bottom its energy is below zero, so it would form until it had pushed the Fermi level back.", "The level (+2/+1) lies inside r²SCAN's own valence band, and would leave the gap if it moved with that edge to HSE06's. By this method, the last hole at a charge of +2 is bound hardly more deeply, if at all, than one that traps itself in the perfect crystal, which gains 0.73 eV with its self-interaction avoided. So it may belong or pass to the host, and that charge may not be stable. Each charge's spin was chosen at a k-point that splits degenerate levels, and in PBEsol unless another came close there, so a higher one may be the true one. Only its likeliest places were calculated, so a lower one may have been missed. Only the nearest neighbours are listed, so longer bonds may be left out. HSE06 often makes so wide a gap too narrow, by a few tenths of an eV or, in the widest, by over 2 eV, so levels may lie further from one edge or both than is given, and one just inside the true gap may be missed. The edges' error also passes into the formation energies of charged states, and of those with a shallow or localised carrier.", "Another form of this crystal is 2 meV per atom lower, so this one may be unstable to a distortion that this supercell can't hold."]}, "run_times": {"this_property": ["Our DFT code, r²SCAN single point, 8 runs: from 16 s (20 atoms, 36 k-points) to 61 s (81 atoms, 1 k-point, spin-polarised, charged cell) on 4 vCPUs, summing to 5.0 min.", "Our DFT code, HSE06 single point with band energies (20 atoms, 24 k-points, bands at 5 k-points): 96 s on 16 vCPUs (AMD EPYC).", "Our DFT code, r²SCAN single point with band energies, 2 runs (20 atoms, 72 k-points): 18 s (bands at 4 k-points) and 36 s (bands at 14 k-points) on 4 vCPUs.", "Our DFT code, r²SCAN DFPT Γ-point phonons, permittivity and Born charges with their ground state (20 atoms, 36 k-points, further k-points of its own for the field's response): 42 s on 16 vCPUs (AMD EPYC).", "pydefect, finite-size charge corrections, 23 runs: 2 to 5 s each on 4 vCPUs, summing to 62 s.", "Its runs, timed or not, include those on the perfect crystal, and any on an element, but not those behind its hull of competing phases."]}}